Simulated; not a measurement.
{"series": "The residual resistivity of CoSi2 (fluorite) with Pt on sites of Co", "what_changes": "their number", "about": "These values are gathered from the members' own records, and the series may have further members that aren't given here. A pair of members is compared in the methods that have both. The methods disagree on it if two put it in opposite orders, each by more than any stated margin, and it's otherwise too close to tell if one is within that margin. Signs are counted likewise. A percentage is null where the mean size is within the margin. Agreement between methods doesn't show that they're right.", "quantities": [{"quantity": "the residual resistivity, in µΩ·cm", "methods_and_checks": ["The Kubo–Greenwood formula on plane-wave DFT in VASP, with our own extrapolation from an added scattering rate η to none, in three random supercells of about 200 sites, with their atoms at rest after relaxations by a learned potential and then PBEsol. The cells' scatter leaves a value unsure by several per cent or more, in all the methods alike, so close members' order is unsure. We didn't calculate whether a crystal would hold so much disorder. We compared about 680 of our results with about 3 defects for each 100 sites, in PBEsol, with the dilute limit by another method and program, which they needn't match exactly. In hosts with ample carriers, about 530 defects with no spin gave a median of 0.99 times that limit, with four fifths between 0.78 and 1.22 times, and all between 0.3 and 2.5. Another 70 weak scatterers, whose limit is under 5 µΩ·cm, gave 0.8 to 2.3 times, and 34 that were run with spin 0.2 to 1.9. In semimetals and other hosts with few carriers, 46 gave 0.1 to 3.3 times. That leaves out the cases that we call unresolved and ten whose guests lay in another place, and no larger amount was compared. The functionals share these errors, so their spread is no bound on them. This method narrowly passed its lab check on crystals. r²SCAN (or PBEsol, for three with moments) was off by a factor of 1.32 on average, where our limit for passing is 1.35, against the measured residual resistivities of 21 crystals with 2 to 26% of vacancies or solutes. It gave 0.6 to 1.3 times the measured value, but 3.5 times for one nitride whose perfect crystal is unstable. It put in the right order all ten pairs that differ only in amount, and whose measured values differ by over 20%. None had interstitials or exchanged atoms, and none was of NiAl, TiN, Ru, Mo, Rh or Ir."], "members": [{"member": "2.9 for each 100 of all its sites, which is 9% of its Co sites", "note": "In r²SCAN, PBEsol and LDA a higher range of η moves the value by over 20%.", "r²SCAN": 5.3, "PBEsol": 4.9, "LDA": 4.7}, {"member": "12.1 for each 100 of all its sites, which is 36% of its Co sites", "note": "In r²SCAN, PBEsol and LDA a higher range of η moves the value by over 20%.", "r²SCAN": 12.7, "PBEsol": 13.3, "LDA": 13.2}], "agreement": {"margin": 2.0, "all methods": {"on_each_member's_sign": {"agree": 2, "disagree": 0}, "on_each_pair's_order": {"agree": 1, "disagree": 0}}, "PBEsol against r²SCAN": {"on_each_member's_sign": {"agree": 2, "disagree": 0}, "on_each_pair's_order": {"agree": 1, "disagree": 0}, "mean_difference": 0.1, "mean_absolute_difference_as_percent_of_the_mean_size": 5.6, "mean_absolute_difference_in_changes_between_members_as_percent_of_their_mean_size": 13.5}, "LDA against r²SCAN": {"on_each_member's_sign": {"agree": 2, "disagree": 0}, "on_each_pair's_order": {"agree": 1, "disagree": 0}, "mean_difference": -0.05, "mean_absolute_difference_as_percent_of_the_mean_size": 6.1, "mean_absolute_difference_in_changes_between_members_as_percent_of_their_mean_size": 14.9}}}]}